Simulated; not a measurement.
{"formula": "KH2ICl8", "space_group": "P-1", "property": "electric field gradients and quadrupole couplings", "method": {"name": "r²SCAN+rVV10", "program": "dft", "known_error": "In our tests on 74 crystals, 83 quadrupole couplings of various elements lay typically 10% from the measured ones, and within 25% four times in five, though small ones can be far off."}, "notes": ["The gradients are for atoms at rest. Vzz is the tensor's principal value of largest size. A coupling is the size of eQVzz/h, for the isotope's tabulated quadrupole moment Q (Stone, IAEA, INDC(NDS)-0833, 2021). A site's number counts its element's sites in the structure's order.", "Spin–orbit coupling is left out, which can move the gradients at and beside I. In our tests it moved some heavy elements' by next to nothing, and Bi's in Bi₂Se₃ by over half.", "Our tests had no ²H.", "The remaining notes are on the crystal's structure and ground state.", "The gap of a halide in r²SCAN+rVV10 is typically 25 to 35% too narrow, by our tests.", "With spin–orbit coupling a gap in r²SCAN+rVV10 is usually too narrow, so it needn't be nearer the real one than the gap without."], "values": {"sites": {"K": {"Vzz_1e21_V_per_m2": -1.57, "asymmetry": 0.4, "isotope": "39K", "quadrupole_coupling_size_MHz": 2.28, "highest_NQR_line_MHz": 1.17}, "H": {"Vzz_1e21_V_per_m2": 2.18, "asymmetry": 0.02, "isotope": "2H", "quadrupole_coupling_size_MHz": 0.151, "highest_NQR_line_MHz": 0.114}, "I": {"Vzz_1e21_V_per_m2": 1.72, "asymmetry": 0.37, "isotope": "127I", "quadrupole_coupling_size_MHz": 28.6, "highest_NQR_line_MHz": 8.36}, "Cl1": {"Vzz_1e21_V_per_m2": 25.0, "asymmetry": 0.09, "Vzz_axis": "towards a neighbouring I", "isotope": "35Cl", "quadrupole_coupling_size_MHz": 49.3, "highest_NQR_line_MHz": 24.7}, "Cl2": {"Vzz_1e21_V_per_m2": 24.7, "asymmetry": 0.1, "Vzz_axis": "towards a neighbouring I", "isotope": "35Cl", "quadrupole_coupling_size_MHz": 48.9, "highest_NQR_line_MHz": 24.5}, "Cl3": {"Vzz_1e21_V_per_m2": 24.3, "asymmetry": 0.2, "Vzz_axis": "towards a neighbouring I", "isotope": "35Cl", "quadrupole_coupling_size_MHz": 48.1, "highest_NQR_line_MHz": 24.2}, "Cl4": {"Vzz_1e21_V_per_m2": 28.3, "asymmetry": 0.12, "Vzz_axis": "towards a neighbouring H", "isotope": "35Cl", "quadrupole_coupling_size_MHz": 56.0, "highest_NQR_line_MHz": 28.1}}}, "structure": {"cell": {"a": 6.324, "b": 6.493, "c": 8.227, "alpha": 71.57, "beta": 78.07, "gamma": 81.13}, "sites": [["K", "1a", 0, 0, 0], ["H", "2i", 0.4581, 0.2686, 0.2068], ["I", "1g", 0, 0.5, 0.5], ["Cl", "2i", 0.0527, 0.5185, 0.7889], ["Cl", "2i", 0.1711, 0.8465, 0.3526], ["Cl", "2i", 0.361, 0.2833, 0.4768], ["Cl", "2i", 0.5095, 0.2169, 0.0618]], "relaxed_in": "r²SCAN+rVV10", "starting_structure": "a calculated one from the Alexandria database"}, "ground_state": {"method": "r²SCAN+rVV10", "program": "dft", "energy_above_hull_meV_per_atom": 26, "magnetic_order": "none"}, "notes_on_the_results": {"notes": ["By Löwdin's projections, Cl1's p orbital along the axis of Vzz holds 1.50 electrons, and the two across it 1.95 each on average; Cl2's p orbital along the axis of Vzz holds 1.51 electrons, and the two across it 1.95 each on average; Cl4's p orbital along the axis of Vzz holds 1.41 electrons, and the two across it 1.98 each on average. These counts move charge from anions to cations, so they compare only between sites with like neighbours, and to about 0.03 electron. In our tests such counts followed large changes of a gradient, but not always those of about 10%."]}, "run_times": {"this_property": ["r²SCAN+rVV10 single point with electric field gradients (12 atoms, 144 k-points): 5 s on 16 vCPUs (AMD EPYC).", "r²SCAN+rVV10 single point (12 atoms, 144 k-points): 20 s on 16 vCPUs (AMD EPYC).", "Together these used 6.7 vCPU-minutes."]}}